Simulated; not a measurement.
{"formula": "SnTa3S6", "space_group": "P6_3/mcm", "property": "a calculation that gave no result", "of": {"calculation": "a search for hops in a learned potential", "settings": {"ion": "S", "by": "interstitial"}}, "method": {"name": "a search for hops in a learned potential, for the crystal as relaxed in r²SCAN", "program": "UPET 0.3.1, and the DFT code"}, "structure": {"cell": {"a": 5.791, "c": 14.584}, "sites": [["Sn", "2b", 0, 0, 0], ["Ta", "2a", 0, 0, 0.25], ["Ta", "4c", "1/3", "2/3", 0.25], ["S", "12k", 0.3351, 0, 0.1436]], "relaxed_in": "r²SCAN", "starting_structure": "a calculated one from the Materials Project"}, "ground_state": {"method": "r²SCAN", "program": "dft", "energy_above_hull_meV_per_atom": 0, "magnetic_order": "none"}, "notes_on_the_results": {"notes": ["No barrier is given for interstitial S, since the search in the learned potential failed to reach the saddle of a hop that may decide the barrier, and a second search, in PET-OMat, gave no sound path either. So DFT had no sound path to calculate. The search ran in the learned potential PET-MAD, in a supercell of 60 atoms that repeats every 10.0 Å, with the crystal's lattice held. The interstitial and its saddles were then relaxed again in a cell of 240 atoms (17.7 Å), whose energies are given. The interstitial can rest in several forms. Form A is at (0.00, 0.44, 0.02), with 2 Sn at 2.68 to 2.90 Å and 1 S at 2.05 Å. Form B, which is 0.48 eV higher, is at (0.33, 0.67, 0.00), with 3 Sn at 2.66 Å, 2 Ta at 3.88 Å and 6 S at 3.05 Å. Energies are counted from the interstitial's lowest form. The interstitial's lowest hops are one from form A to form A, of 0.88 Å in the bc plane, with its saddle at 0.25 eV; one from form A to form A, of 5.79 Å along a, at 0.66 eV; one from form A to form B, of 1.73 Å, at 0.72 eV; one from form A to form A, in which 2 atoms move, but not in step, by 5.11 and 3.33 Å, at 2.12 eV; one from form A to form B, in which 2 atoms move together, by 4.39 and 3.85 Å, at 2.13 eV. Of 38 candidate hops, 15 were followed to a saddle. The search dropped 4 of the 38 beforehand, for lying over about 5 eV halfway or for sliding to another resting place. As the potential relaxes them, without DFT, the hops that it followed to a saddle cross the crystal along a, or along a like direction in a separate row at 0.66 eV, which is at best an upper limit. That figure doesn't count as a value. Halfway along, and roughly relaxed by the potential in the smaller cell, one hop whose saddle wasn't reached lies at 0.56 eV. The search broke down there, so that is no result. Its band had its highest image at 2.33 eV when given up, which is no result either. The search was then repeated with PET-OMat as the potential. As the potential relaxes them, without DFT, the hops that it followed to a saddle cross the crystal in the ab plane at 0.62 eV, which is at best an upper limit. That figure doesn't count as a value. Halfway along, and roughly relaxed by the potential in the smaller cell, one hop whose saddle wasn't reached lies at 1.02 eV. The search broke down there, so that is no result. Every barrier, place, length and energy here, but the perfect crystal's, comes from structures that the learned potential relaxed and DFT didn't. Fixed settings of the search for hops, unless a run says otherwise: BFGS relaxes the defect's forms to 0.015 eV/Å or for 150 steps, whichever comes first. Each hop is first relaxed halfway along, in up to 5 of the roomiest ways past the atoms in between. Only hops that may bear on a barrier, and a few more, get a band, by one of those ways. Another way gets one only if its middle lies below that band's top, so a lower way can be missed. A band starts with 5 to 9 images between its ends, and has springs of 1 eV/Å² and the improved tangent. FIRE moves it to 0.3 eV/Å or for 25 steps, and then, with its top image climbing and looser limits for the others, to 0.04 eV/Å or for 80 steps. A band that passes a resting place is split there. A top image that hasn't settled is then moved on its own, by BFGS. A hop is given up if its ends relax to other places, if over 0.12 eV/Å is left on its top image, or if an atom jumps over 2.2 Å between images. In a larger cell BFGS relaxes each form and saddle to 0.01 eV/Å or for 110 steps, with a saddle kept from moving along its unstable mode, or along its band if none is found. It counts as lost there if its fastest atom's distance to one of its 4 nearest neighbours changes by over 0.3 Å. Any band still running 120 minutes into the search is stopped, and so is any relaxation at 180 minutes. Fixed settings of the denser bands in PET-MAD: up to 12 hops that still have no saddle, and may decide the easiest path or the barrier that was asked for, get such bands from two starts, and keep the lower. Those have 7 to 35 images between their ends, whatever number the run has set, and springs of 5 eV/Å². FIRE moves them whole for up to 250 steps, and only then do their top images climb, by BFGS. They are given up 220 minutes into the search, and in this potential the search's other two limits on time are 180 minutes longer than usual. Within one search, any second potential only recalculates the energies, with no atom moved, and its figures aren't given here."]}, "run_times": {"this_calculation": ["The learned potential PET-MAD, relaxations and nudged elastic bands for an interstitial's hops, then single points of the smaller cell in PET-OMat (61 atoms, at least 15 paths, minima and saddles relaxed again with 241 atoms): 4.3 h on 16 vCPUs (Intel Xeon).", "The learned potential PET-OMat, relaxations and nudged elastic bands for an interstitial's hops, then single points of the smaller cell in PET-MAD (61 atoms, at least 11 paths, minima and saddles relaxed again with 241 atoms): 4.2 h on 16 vCPUs (AMD EPYC).", "Together these used 136 vCPU-hours."]}}